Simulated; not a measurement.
{"formula": "Ag3FeBr6", "space_group": "P2_1", "property": "Bader charges", "method": {"name": "r²SCAN+U+rVV10 (U = 2.5 eV on Fe), with Bader's analysis of the density", "program": "our DFT code", "known_error": "In our tests on over 100 crystals, our DFT code's and VASP's mean charges of an element differed by 0.01 e in the median, and by about 0.3 e at most, in perchlorates, where our DFT code's match a calculation with all the electrons."}, "notes": ["Sites are numbered by element in the order of the structure's list, and are given only where an element's atoms differ by 0.05 e or more.", "A Bader charge is not an oxidation state: in a salt it's usually smaller, and in an alloy it also counts how the atoms share the space.", "Our own script averages the atoms' charges, and gives any maximum of the density on a bond between two like atoms of a non-metal or metalloid to those atoms.", "The remaining notes are on the crystal's structure and ground state.", "In our tests on five chlorides and bromides, the gap in r²SCAN with a U was up to 1.5 eV too narrow.", "r²SCAN+U+rVV10 can choose the wrong magnetic order, or give one to a crystal that really has none."], "caution": "The crystal's structure or ground state is in some doubt; see the notes after the results.", "values": {"mean_charges_e": {"Ag": 0.51, "Fe": 1.39, "Br": -0.49}, "charges_of_unlike_sites_e": {"Ag1": 0.52, "Ag2": 0.53, "Ag3": 0.47}, "mean_basin_volumes_Å3": {"Ag": 20.2, "Fe": 12.6, "Br": 33.6}}, "structure": {"cell": {"a": 9.317, "b": 5.643, "c": 10.947, "beta": 107.5}, "sites": [["Ag", "2a", 0.1377, 0.2007, 0.5373], ["Ag", "2a", 0.1501, 0.6883, 0.8002], ["Ag", "2a", 0.3796, 1, 0.7519], ["Fe", "2a", 0.319, 0.945, 0.2061], ["Br", "2a", 0.1425, 0.1986, 0.795], ["Br", "2a", 0.1661, 0.6883, 0.0537], ["Br", "2a", 0.178, 0.6956, 0.5536], ["Br", "2a", 0.1788, 0.2126, 0.2921], ["Br", "2a", 0.4733, 0.7291, 0.383], ["Br", "2a", 0.4739, 1.1467, 0.102]], "relaxed_in": "r²SCAN+U+rVV10 (U = 2.5 eV on Fe)", "starting_structure": "a calculated one from the Alexandria database"}, "ground_state": {"method": "r²SCAN+U+rVV10", "program": "our DFT code", "energy_above_hull_meV_per_atom": 50, "magnetic_order": "antiferromagnetic"}, "notes_on_the_results": {"notes": ["The remaining notes are on the crystal's structure and ground state.", "The crystal's relaxation moved far from the starting structure."]}, "run_times": {"this_property": ["Our DFT code, r²SCAN+U+rVV10 single point with Bader charges (20 atoms, 72 k-points, spin-polarised): 2.7 min on 16 vCPUs (Intel Xeon)."]}}